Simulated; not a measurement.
{"material": "amorphous SiO₂/largely crystalline HfO₂ with an oxide layer of Sc, at 3.6×10¹⁴ cations/cm²", "family": "thinner and thicker dipole layers between amorphous silica and largely crystalline hafnia", "design": {"dopant": "Sc", "codopant": null, "share": 50, "cations": 4}, "added_cations_1e14_per_cm2": {"Sc": 3.63}, "method": "Learned potentials made this structure. NEP89 quenched the two films, and PET-MAD relaxed them, and then, with every mass set to 25 u, melted the middle of the stack at 5000 K, held it at 3200 K for 4.5 ps, cooled it to 1400 K in 9 ps and then to 100 K, and relaxed it. r²SCAN at 500 eV (PAW, Γ point, dipole correction) then relaxed it for up to 12 steps, towards 0.12 eV/Å. Atoms tagged 0 stayed where the potentials put them, and those tagged 2 moved as one body. The undoped stacks' and crystalline oxides' values were calculated beforehand in the DFT code, with the same PAW files. A threshold shift is the vacuum step of a blank, which is the same stack with a layer of HfO₂, less this stack's. The blank's layer has as many cations as this one. What HSE06 adds to the blank is taken from a blank with eight. No cell was tested for whether bonds still join the silica to the hafnia.", "check_against_measurements": "At this dose the method failed its check. With La, Al and Y, mean shifts from the blank were 0.165 V off, where predicting no shift gives 0.166, though the three came out in the measured order. From the stack with no layer, which wasn't the check's zero, they were 0.05 V off. The measured values were interpolated or scaled from other doses, and the other elements and quantities are unchecked at this one. Measured with Sc alone, in other stacks: −0.05 V for a whole film of its oxide, with fixed charge taken out (Adachi et al., ECS Transactions 11(4), 157, 2007).", "limits": "There is no silicon channel, gate metal or fixed charge, and the layer was put at the interface by hand. The potentials have no explicit long-range electrostatics. PET-MAD's energies favour large dipoles more than r²SCAN's do, so it probably exaggerates differences between layers. The slab's free faces can set its gap. The melt's height is fixed by an assumed volume for each oxide, which the added thickness mostly repeats.", "note": "This is one small glass. Its step scatters from glass to glass by 0.6 to 1.2 V, depending on the layer, so only the mean of many is a prediction. A state's shares are as the DFT code divides it among the atoms, and another division would give other shares.", "zero_of_the_shifts": "The blank only adds HfO₂ to HfO₂, which should shift nothing, yet its vacuum step lies 0.21 ± 0.05 V from that of the stack with no layer, for an unknown cause. So the zero of these shifts is unsure by about that much, and those from the blank were mostly more negative than the measured ones. This layer's mean shift is negative from the blank and positive from the stack with no layer, so the calculation doesn't show which way it moves a threshold.", "threshold_shift_of_all_cells_V": {"mean": -0.007, "standard_error": 0.067, "cells": 128, "mean_from_the_stack_with_no_layer": 0.206}, "r2SCAN": {"vacuum_step_hafnia_less_silica_eV": -1.749, "slab_gap_eV": 3.763, "highest_filled_state_shares": {"O": 0.94, "Si": 0.03, "Hf": 0.01, "Sc": 0.01}, "lowest_empty_state_shares": {"O": 0.41, "Si": 0.0, "Hf": 0.57, "Sc": 0.02}, "threshold_shift_V": 0.134, "largest_force_left_eV_per_angstrom": 0.098, "dopants": {"Sc": {"effective_coordination_number": 4.22, "oxygen_bond_angstrom": 2.054, "share_of_its_oxygens_on_Si": 0.67, "share_of_its_oxygens_on_Hf": 0.67}}, "Si_O_Si_bridges": 38, "oxygens_on_one_Si": 20, "O_O_bonds": 0}, "structure_from_the_learned_potentials": {"cell_angstrom": [10.5, 10.5, 27.0], "elements": "O O Si O O O O Si O O O Si O O O Si O Si Si O O O O O O O Si O Si Si O O O Si O O Si O Si O Si O O O O Si O O Si O Si O O O O Si O O Si O O Si Si O O Si Si O Si Si O O O O Hf O O O O O O O O O Hf Hf O Hf Hf O O Hf O Hf O O O Hf O Hf Hf O O O O O O Hf Hf O O O Hf Hf O O Hf O Hf O O Hf O O O Hf O O O O Hf Hf O Hf O O O Hf O O O O Hf Hf O Sc Sc O O O Sc O O Sc", "tags": "1000100110000110010010110010011010101111100110011111001110000100111100112212111222122212111221121121212122212211121212112222122111122211211121211111111111", "positions_angstrom": [[6.307, 9.218, 9.683], [10.329, 9.98, 5.266], [3.38, 1.358, 5.969], [6.757, 5.049, 8.162], [0.62, 9.551, 9.855], [6.169, 8.656, 5.465], [4.841, 9.188, 7.648], [3.303, 8.698, 12.688], [1.746, 6.894, 16.872], [3.032, 5.545, 5.04], [8.821, 7.913, 5.341], [7.364, 7.682, 6.009], [7.902, 3.769, 6.194], [7.896, 7.44, 10.32], [2.721, 2.492, 10.012], [0.332, 0.782, 6.084], [10.494, 8.426, 7.374], [3.946, 2.162, 9.03], [10.331, 9.633, 8.463], [9.469, 2.91, 8.19], [9.266, 4.629, 10.376], [4.723, 3.605, 8.79], [6.13, 5.194, 10.76], [6.672, 0.73, 8.051], [10.488, 4.592, 6.485], [1.016, 7.548, 5.075], [10.173, 3.708, 9.491], [3.54, 8.05, 5.703], [9.413, 3.357, 6.629], [2.416, 3.07, 15.418], [1.386, 3.451, 12.103], [0.295, 0.471, 7.687], [0.126, 2.33, 10.2], [10.304, 8.426, 5.744], [2.959, 8.022, 14.134], [1.853, 0.997, 5.648], [0.806, 9.842, 11.457], [2.577, 1.556, 14.772], [3.833, 1.206, 13.725], [9.923, 5.003, 13.137], [1.52, 2.251, 11.047], [9.912, 2.078, 5.762], [6.963, 6.157, 5.705], [7.094, 3.061, 9.934], [0.889, 4.619, 8.953], [3.625, 4.202, 5.806], [1.872, 6.428, 7.206], [1.857, 8.737, 11.944], [7.643, 8.426, 9.116], [4.652, 0.798, 9.624], [6.109, 4.239, 9.427], [1.538, 0.782, 11.682], [3.558, 1.579, 7.576], [3.666, 2.724, 5.117], [3.968, 3.51, 15.718], [5.541, 10.278, 8.691], [3.727, 10.261, 13.054], [4.324, 0.111, 5.502], [2.386, 6.914, 5.722], [5.187, 4.408, 6.174], [7.48, 7.823, 7.608], [8.454, 0.088, 12.482], [4.714, 9.126, 6.046], [2.556, 3.998, 7.03], [8.103, 0.827, 13.922], [0.516, 3.843, 13.42], [5.809, 6.611, 15.1], [4.633, 6.808, 16.306], [6.7, 4.818, 6.551], [1.29, 4.928, 7.442], [5.279, 5.427, 14.146], [8.756, 9.682, 8.897], [6.561, 5.396, 21.895], [1.311, 8.15, 20.135], [5.204, 2.99, 17.322], [1.303, 5.423, 19.943], [3.638, 8.646, 18.176], [3.139, 4.589, 18.301], [9.832, 6.591, 17.782], [4.815, 8.152, 20.123], [4.814, 0.177, 19.938], [6.562, 0.146, 21.891], [7.609, 9.747, 16.075], [3.059, 5.398, 21.889], [10.064, 9.27, 20.432], [8.309, 1.433, 21.528], [1.507, 2.982, 16.788], [8.31, 6.682, 21.525], [1.2, 5.062, 17.796], [4.062, 2.581, 12.891], [9.823, 7.772, 15.134], [4.811, 1.435, 21.522], [4.81, 2.901, 20.132], [5.485, 3.48, 14.043], [4.49, 8.035, 11.865], [10.061, 7.835, 21.96], [6.526, 9.41, 18.407], [8.564, 2.648, 15.106], [6.559, 7.838, 21.947], [3.092, 8.33, 16.023], [4.811, 6.687, 21.516], [10.226, 2.577, 14.033], [6.559, 2.587, 21.956], [6.5, 4.145, 18.287], [1.307, 2.898, 20.132], [10.058, 5.393, 21.895], [8.317, 8.147, 20.135], [7.872, 4.751, 11.759], [10.056, 4.017, 20.425], [10.058, 2.585, 21.953], [7.265, 9.444, 12.657], [6.669, 6.744, 18.282], [0.056, 8.18, 16.839], [3.058, 4.018, 20.425], [9.036, 1.63, 16.74], [3.064, 7.837, 21.946], [4.875, 10.34, 17.775], [10.064, 0.145, 21.904], [4.823, 6.773, 18.335], [10.012, 4.16, 18.368], [3.058, 2.586, 21.952], [3.064, 9.27, 20.421], [8.316, 0.171, 19.947], [4.812, 5.422, 19.94], [7.359, 3.5, 13.26], [1.309, 1.434, 21.524], [3.065, 0.146, 21.889], [5.314, 1.194, 14.467], [4.66, 9.651, 15.921], [6.516, 3.162, 15.78], [6.449, 9.94, 14.558], [6.561, 4.019, 20.426], [8.307, 2.894, 20.132], [1.308, 6.684, 21.524], [7.682, 6.385, 12.834], [5.947, 7.982, 14.262], [8.308, 5.422, 19.943], [8.193, 5.402, 17.647], [7.224, 6.254, 15.824], [9.002, 4.528, 15.871], [1.306, 0.175, 19.943], [6.249, 1.348, 17.688], [6.568, 9.27, 20.421], [8.131, 0.174, 17.726], [9.919, 9.854, 12.304], [8.892, 6.179, 14.487], [6.458, 7.735, 11.834], [1.692, 4.219, 14.525], [3.519, 1.401, 17.738], [9.827, 9.567, 18.171], [8.014, 1.43, 9.328], [8.203, 0.951, 11.173], [1.617, 9.7, 16.594], [1.592, 1.013, 17.573]]}, "structure_after_r2SCAN": {"cell_angstrom": [10.5, 10.5, 27.0], "elements": "O O Si O O O O Si O O O Si O O O Si O Si Si O O O O O O O Si O Si Si O O O Si O O Si O Si O Si O O O O Si O O Si O Si O O O O Si O O Si O O Si Si O O Si Si O Si Si O O O O Hf O O O O O O O O O Hf Hf O Hf Hf O O Hf O Hf O O O Hf O Hf Hf O O O O O O Hf Hf O O O Hf Hf O O Hf O Hf O O Hf O O O Hf O O O O Hf Hf O Hf O O O Hf O O O O Hf Hf O Sc Sc O O O Sc O O Sc", "tags": "1000100110000110010010110010011010101111100110011111001110000100111100112212111222122212111221121121212122212211121212112222122111122211211121211111111111", "positions_angstrom": [[6.346, 9.233, 9.649], [10.329, 9.98, 5.266], [3.38, 1.358, 5.969], [6.757, 5.049, 8.162], [0.694, 9.427, 9.779], [6.169, 8.656, 5.465], [4.841, 9.188, 7.648], [3.348, 8.249, 12.525], [1.909, 6.273, 16.733], [3.032, 5.545, 5.04], [8.821, 7.913, 5.341], [7.364, 7.682, 6.009], [7.902, 3.769, 6.194], [7.919, 7.363, 10.249], [2.756, 2.401, 10.002], [0.332, 0.782, 6.084], [10.494, 8.426, 7.374], [3.983, 2.14, 9.018], [10.331, 9.633, 8.463], [9.469, 2.91, 8.19], [9.354, 4.455, 10.435], [4.723, 3.605, 8.79], [6.2, 5.137, 10.774], [6.711, 0.723, 8.005], [10.488, 4.592, 6.485], [1.016, 7.548, 5.075], [10.261, 3.6, 9.49], [3.54, 8.05, 5.703], [9.413, 3.357, 6.629], [2.547, 2.48, 15.398], [1.554, 3.128, 12.183], [0.295, 0.471, 7.687], [0.203, 2.201, 10.176], [10.304, 8.426, 5.744], [3.007, 7.534, 13.955], [1.853, 0.997, 5.648], [0.875, 9.598, 11.386], [2.665, 1.038, 14.621], [3.936, 0.705, 13.599], [10.042, 4.522, 13.172], [1.595, 2.026, 11.03], [9.912, 2.078, 5.762], [6.963, 6.157, 5.705], [7.093, 3.024, 9.951], [0.929, 4.564, 8.954], [3.625, 4.202, 5.806], [1.872, 6.428, 7.206], [1.889, 8.436, 11.819], [7.65, 8.41, 9.111], [4.727, 0.8, 9.601], [6.117, 4.225, 9.414], [1.622, 0.532, 11.61], [3.558, 1.579, 7.576], [3.666, 2.724, 5.117], [4.107, 2.904, 15.661], [5.579, 10.267, 8.657], [3.847, 9.777, 12.906], [4.324, 0.111, 5.502], [2.386, 6.914, 5.722], [5.187, 4.408, 6.174], [7.48, 7.823, 7.608], [8.46, -0.266, 12.375], [4.714, 9.126, 6.046], [2.556, 3.998, 7.03], [8.153, 0.363, 13.873], [0.63, 3.386, 13.483], [5.93, 6.068, 14.959], [4.741, 6.231, 16.137], [6.7, 4.818, 6.551], [1.29, 4.928, 7.442], [5.41, 4.87, 14.015], [8.771, 9.679, 8.918], [6.723, 4.689, 21.766], [1.473, 7.443, 20.006], [5.381, 2.308, 17.224], [1.465, 4.715, 19.814], [3.776, 7.982, 18.06], [3.329, 4.099, 18.144], [10.003, 5.937, 17.682], [4.977, 7.445, 19.994], [4.976, -0.53, 19.809], [6.724, -0.561, 21.762], [7.718, 9.159, 15.923], [3.221, 4.69, 21.76], [10.226, 8.563, 20.303], [8.472, 0.726, 21.399], [1.691, 2.308, 16.784], [8.472, 5.975, 21.396], [1.317, 4.44, 17.647], [4.218, 2.072, 12.776], [9.961, 7.247, 15.073], [4.973, 0.728, 21.392], [4.972, 2.194, 20.003], [5.618, 2.922, 13.982], [4.52, 7.571, 11.698], [10.223, 7.128, 21.831], [6.7, 8.718, 18.276], [8.7, 2.075, 15.062], [6.721, 7.13, 21.818], [3.222, 7.724, 15.849], [4.973, 5.98, 21.387], [10.358, 2.062, 13.975], [6.721, 1.88, 21.827], [6.707, 3.421, 18.183], [1.469, 2.191, 20.003], [10.22, 4.686, 21.766], [8.479, 7.44, 20.006], [7.899, 4.292, 11.722], [10.218, 3.31, 20.296], [10.22, 1.878, 21.824], [7.307, 9.048, 12.513], [6.684, 6.01, 18.156], [0.241, 7.547, 16.759], [3.22, 3.311, 20.296], [9.182, 1.004, 16.656], [3.226, 7.13, 21.817], [5.045, 9.644, 17.664], [10.226, -0.562, 21.775], [4.826, 6.04, 18.182], [10.176, 3.498, 18.252], [3.22, 1.879, 21.823], [3.226, 8.562, 20.292], [8.479, -0.536, 19.818], [4.974, 4.715, 19.81], [7.471, 3.008, 13.201], [1.471, 0.726, 21.395], [3.228, -0.562, 21.76], [5.381, 0.661, 14.406], [4.778, 9.049, 15.786], [6.661, 2.549, 15.696], [6.528, 9.412, 14.438], [6.723, 3.311, 20.297], [8.47, 2.187, 20.003], [1.47, 5.977, 21.395], [7.814, 5.941, 12.764], [6.048, 7.437, 14.105], [8.47, 4.714, 19.814], [8.302, 4.794, 17.556], [7.328, 5.709, 15.709], [9.104, 3.962, 15.806], [1.468, -0.532, 19.814], [6.411, 0.663, 17.571], [6.73, 8.563, 20.292], [8.281, -0.483, 17.59], [9.958, 9.588, 12.176], [8.991, 5.682, 14.425], [6.502, 7.218, 11.749], [1.76, 3.714, 14.666], [3.69, 0.721, 17.659], [9.986, 8.913, 18.067], [8.019, 1.336, 9.344], [8.191, 0.77, 11.183], [1.779, 9.075, 16.513], [1.762, 0.336, 17.545]]}, "run_times": ["melt and quench of 2 cells with the learned potential PET-MAD, 64 runs (154 atoms): 1,883 to 4,346 s each on 4 vCPUs (AMD EPYC, Intel Xeon).", "r²SCAN relaxation, 128 runs (154 atoms): 101 to 874 s each on 16 vCPUs (AMD EPYC, Intel Xeon).", "HSE06 single point, 4 runs (154 atoms): 328 to 434 s each on 16 vCPUs (AMD EPYC)."]}